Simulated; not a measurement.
{"formula": "CuAgAu2", "space_group": "P4/mmm", "property": "band gap", "method": {"name": "HSE06, without phonons or spin–orbit coupling", "program": "dft", "known_error": "In our tests HSE06 closed several narrow gaps, of up to 0.3 eV, and an optical one of 0.75 eV. A zero can also be false where the real crystal has a lower symmetry."}, "caution": "The crystal's structure or ground state is in some doubt; see the notes after the results.", "values": {"band_gap_eV": 0.0, "band_gap_with_spin_orbit_eV": null}, "structure": {"cell": {"a": 4.02, "c": 3.964}, "sites": [["Cu", "1a", 0, 0, 0], ["Ag", "1c", 0.5, 0.5, 0], ["Au", "2e", 0, 0.5, 0.5]], "relaxed_in": "r²SCAN", "starting_structure": "a calculated one from the Alexandria database"}, "ground_state": {"method": "r²SCAN", "program": "dft", "energy_above_hull_meV_per_atom": 45, "band_gap_eV": 0.0, "band_gap_with_spin_orbit_eV": 0.0, "magnetic_order": "none"}, "notes_on_the_results": {"notes": ["HSE06 with spin–orbit coupling wasn't run, since so plain a metal would have no gap with it either.", "The remaining notes are on the crystal's structure and ground state.", "The crystal lies 45 meV per atom above another structure of this formula, one from Alexandria in space group P4/mmm too but with its atoms arranged differently."]}, "run_times": {"this_property": ["HSE06 single point with band energies (4 atoms, 250 k-points, bands at 3 k-points): 11 s on 16 vCPUs (AMD EPYC)."]}}